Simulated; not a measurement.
{"series": "Responses to fields and strains: GaN with 8 Ca on cation sites and 8 Ti on cation sites, in a cell of 48 formula units, as a film", "what_changes": "the strain", "about": "These values are gathered from the members' own records, and the series may have further members that aren't given here. A pair of members is compared in the methods that have both. The methods disagree on it if two put it in opposite orders, each by more than any stated margin, and it's otherwise too close to tell if one is within that margin. Signs are counted likewise. A percentage is null where the mean size is within the margin. Agreement between methods doesn't show that they're right.", "quantities": [{"quantity": "the wurtzite phase's static permittivity along c", "methods_and_checks": ["DFT, for one domain at 0 K, from structures that the learned potential PET-MAD proposed. Each functional has its own relaxations. Against measurements, the static permittivity of stress-free cells in r²SCAN+rVV10 had errors of +0 to +1% (2 values) in GaN."], "members": [{"member": "-2%", "r²SCAN+rVV10": 13.24, "r²SCAN": 13.43, "PBEsol": 14.09, "LDA": 13.62}, {"member": "0%", "r²SCAN+rVV10": 13.84, "r²SCAN": 14.1, "PBEsol": 14.77, "LDA": 14.23}, {"member": "2%", "r²SCAN+rVV10": 14.31, "r²SCAN": 14.53, "PBEsol": 15.41, "LDA": 14.87}], "agreement": {"margin": 0.05, "all methods": {"on_each_member's_sign": {"agree": 3, "disagree": 0}, "on_each_pair's_order": {"agree": 3, "disagree": 0}}, "r²SCAN against r²SCAN+rVV10": {"on_each_member's_sign": {"agree": 3, "disagree": 0}, "on_each_pair's_order": {"agree": 3, "disagree": 0}, "mean_difference": 0.223, "mean_absolute_difference_as_percent_of_the_mean_size": 1.6, "mean_absolute_difference_in_changes_between_members_as_percent_of_their_mean_size": 6.5}, "PBEsol against r²SCAN+rVV10": {"on_each_member's_sign": {"agree": 3, "disagree": 0}, "on_each_pair's_order": {"agree": 3, "disagree": 0}, "mean_difference": 0.96, "mean_absolute_difference_as_percent_of_the_mean_size": 7.0, "mean_absolute_difference_in_changes_between_members_as_percent_of_their_mean_size": 23.4}, "LDA against r²SCAN+rVV10": {"on_each_member's_sign": {"agree": 3, "disagree": 0}, "on_each_pair's_order": {"agree": 3, "disagree": 0}, "mean_difference": 0.443, "mean_absolute_difference_as_percent_of_the_mean_size": 3.2, "mean_absolute_difference_in_changes_between_members_as_percent_of_their_mean_size": 16.8}}}, {"quantity": "the wurtzite phase's e33, in C/m²", "methods_and_checks": ["DFT, for one domain at 0 K, from structures that the learned potential PET-MAD proposed. Each functional has its own relaxations. This quantity wasn't checked against measurements in GaN."], "members": [{"member": "-2%", "r²SCAN+rVV10": 0.76, "r²SCAN": 0.66, "PBEsol": 0.73, "LDA": 0.84}, {"member": "0%", "r²SCAN+rVV10": 1.16, "r²SCAN": 1.05, "PBEsol": 1.15, "LDA": 1.28}, {"member": "2%", "r²SCAN+rVV10": 1.52, "r²SCAN": 1.41, "PBEsol": 1.54, "LDA": 1.67}], "agreement": {"margin": 0.015, "all methods": {"on_each_member's_sign": {"agree": 3, "disagree": 0}, "on_each_pair's_order": {"agree": 3, "disagree": 0}}, "r²SCAN against r²SCAN+rVV10": {"on_each_member's_sign": {"agree": 3, "disagree": 0}, "on_each_pair's_order": {"agree": 3, "disagree": 0}, "mean_difference": -0.107, "mean_absolute_difference_as_percent_of_the_mean_size": 9.3, "mean_absolute_difference_in_changes_between_members_as_percent_of_their_mean_size": 1.3}, "PBEsol against r²SCAN+rVV10": {"on_each_member's_sign": {"agree": 3, "disagree": 0}, "on_each_pair's_order": {"agree": 3, "disagree": 0}, "mean_difference": -0.00667, "mean_absolute_difference_as_percent_of_the_mean_size": 1.7, "mean_absolute_difference_in_changes_between_members_as_percent_of_their_mean_size": 6.6}, "LDA against r²SCAN+rVV10": {"on_each_member's_sign": {"agree": 3, "disagree": 0}, "on_each_pair's_order": {"agree": 3, "disagree": 0}, "mean_difference": 0.117, "mean_absolute_difference_as_percent_of_the_mean_size": 10.2, "mean_absolute_difference_in_changes_between_members_as_percent_of_their_mean_size": 9.2}}}, {"quantity": "the wurtzite phase's d33 with its plane clamped, in pm/V", "methods_and_checks": ["DFT, for one domain at 0 K, from structures that the learned potential PET-MAD proposed. Each functional has its own relaxations. This quantity wasn't checked against measurements in GaN."], "members": [{"member": "-2%", "r²SCAN+rVV10": 2.76, "r²SCAN": 2.41, "PBEsol": 2.78, "LDA": 3.0}, {"member": "0%", "r²SCAN+rVV10": 4.81, "r²SCAN": 4.37, "PBEsol": 5.06, "LDA": 5.3}, {"member": "2%", "r²SCAN+rVV10": 7.11, "r²SCAN": 6.64, "PBEsol": 7.74, "LDA": 7.93}], "agreement": {"margin": 0.05, "all methods": {"on_each_member's_sign": {"agree": 3, "disagree": 0}, "on_each_pair's_order": {"agree": 3, "disagree": 0}}, "r²SCAN against r²SCAN+rVV10": {"on_each_member's_sign": {"agree": 3, "disagree": 0}, "on_each_pair's_order": {"agree": 3, "disagree": 0}, "mean_difference": -0.42, "mean_absolute_difference_as_percent_of_the_mean_size": 8.6, "mean_absolute_difference_in_changes_between_members_as_percent_of_their_mean_size": 2.8}, "PBEsol against r²SCAN+rVV10": {"on_each_member's_sign": {"agree": 3, "disagree": 0}, "on_each_pair's_order": {"agree": 3, "disagree": 0}, "mean_difference": 0.3, "mean_absolute_difference_as_percent_of_the_mean_size": 6.1, "mean_absolute_difference_in_changes_between_members_as_percent_of_their_mean_size": 14.0}, "LDA against r²SCAN+rVV10": {"on_each_member's_sign": {"agree": 3, "disagree": 0}, "on_each_pair's_order": {"agree": 3, "disagree": 0}, "mean_difference": 0.517, "mean_absolute_difference_as_percent_of_the_mean_size": 10.6, "mean_absolute_difference_in_changes_between_members_as_percent_of_their_mean_size": 13.3}}}, {"quantity": "the wurtzite phase's thickness coupling kt², in %", "methods_and_checks": ["DFT, for one domain at 0 K, from structures that the learned potential PET-MAD proposed. Each functional has its own relaxations. This quantity wasn't checked against measurements in GaN."], "members": [{"member": "-2%", "r²SCAN+rVV10": 1.8, "r²SCAN": 1.3, "PBEsol": 1.6, "LDA": 2.0}, {"member": "0%", "r²SCAN+rVV10": 4.4, "r²SCAN": 3.5, "PBEsol": 4.3, "LDA": 5.1}, {"member": "2%", "r²SCAN+rVV10": 7.8, "r²SCAN": 6.8, "PBEsol": 8.1, "LDA": 9.1}], "agreement": {"margin": 0.15, "all methods": {"on_each_member's_sign": {"agree": 3, "disagree": 0}, "on_each_pair's_order": {"agree": 3, "disagree": 0}}, "r²SCAN against r²SCAN+rVV10": {"on_each_member's_sign": {"agree": 3, "disagree": 0}, "on_each_pair's_order": {"agree": 3, "disagree": 0}, "mean_difference": -0.8, "mean_absolute_difference_as_percent_of_the_mean_size": 17.1, "mean_absolute_difference_in_changes_between_members_as_percent_of_their_mean_size": 8.3}, "PBEsol against r²SCAN+rVV10": {"on_each_member's_sign": {"agree": 3, "disagree": 0}, "on_each_pair's_order": {"agree": 3, "disagree": 0}, "mean_difference": 0.0, "mean_absolute_difference_as_percent_of_the_mean_size": 4.3, "mean_absolute_difference_in_changes_between_members_as_percent_of_their_mean_size": 8.3}, "LDA against r²SCAN+rVV10": {"on_each_member's_sign": {"agree": 3, "disagree": 0}, "on_each_pair's_order": {"agree": 3, "disagree": 0}, "mean_difference": 0.733, "mean_absolute_difference_as_percent_of_the_mean_size": 15.7, "mean_absolute_difference_in_changes_between_members_as_percent_of_their_mean_size": 18.3}}}, {"quantity": "the wurtzite phase's C33, in GPa", "methods_and_checks": ["DFT, for one domain at 0 K, from structures that the learned potential PET-MAD proposed. Each functional has its own relaxations. Against measurements, the stiffness of stress-free cells in r²SCAN+rVV10 had errors of −2 to +5% (5 values) in GaN."], "members": [{"member": "-2%", "r²SCAN+rVV10": 277.0, "r²SCAN": 274.0, "PBEsol": 263.0, "LDA": 280.0}, {"member": "0%", "r²SCAN+rVV10": 242.0, "r²SCAN": 240.0, "PBEsol": 228.0, "LDA": 241.0}, {"member": "2%", "r²SCAN+rVV10": 213.0, "r²SCAN": 212.0, "PBEsol": 199.0, "LDA": 210.0}], "agreement": {"margin": 1.5, "all methods": {"on_each_member's_sign": {"agree": 3, "disagree": 0}, "on_each_pair's_order": {"agree": 3, "disagree": 0}}, "r²SCAN against r²SCAN+rVV10": {"on_each_member's_sign": {"agree": 3, "disagree": 0}, "on_each_pair's_order": {"agree": 3, "disagree": 0}, "mean_difference": -2.0, "mean_absolute_difference_as_percent_of_the_mean_size": 0.8, "mean_absolute_difference_in_changes_between_members_as_percent_of_their_mean_size": 3.1}, "PBEsol against r²SCAN+rVV10": {"on_each_member's_sign": {"agree": 3, "disagree": 0}, "on_each_pair's_order": {"agree": 3, "disagree": 0}, "mean_difference": -14.0, "mean_absolute_difference_as_percent_of_the_mean_size": 5.7, "mean_absolute_difference_in_changes_between_members_as_percent_of_their_mean_size": 0.0}, "LDA against r²SCAN+rVV10": {"on_each_member's_sign": {"agree": 3, "disagree": 0}, "on_each_pair's_order": {"agree": 3, "disagree": 0}, "mean_difference": -0.333, "mean_absolute_difference_as_percent_of_the_mean_size": 1.0, "mean_absolute_difference_in_changes_between_members_as_percent_of_their_mean_size": 9.4}}}]}